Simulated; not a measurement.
{"formula": "SrIn4", "space_group": "I4/mmm", "property": "Raman spectrum", "method": {"name": "harmonic modes at Γ, from force constants by perturbation theory in r²SCAN", "program": "The DFT code, with our own scripts for the modes and their symmetries", "known_error": "In our tests on 8 metals, half of 23 measured Raman lines were met within 2.1%, but three were 13 to 15% off; none of those crystals had an imaginary mode at Γ."}, "notes": ["The lines' areas aren't calculated.", "A negative frequency is an imaginary one.", "The k-points can move a metal's low modes far: in our tests a denser mesh raised one by half in one metal, and made a large imaginary one real in another."], "caution": "Some of these results are doubtful; see the notes after them.", "values": {"lines_allowed_by_symmetry": 4, "strongest_line_cm-1": null, "strongest_line_percent_of_area": null, "strongest_line_efficiency_1e-9_per_cm_per_sr": null, "total_efficiency_1e-9_per_cm_per_sr": null, "lines": [{"frequency_cm-1": -26, "symmetry": "Eg", "kinetic_energy_and_motion": "In 100%"}, {"frequency_cm-1": 92, "symmetry": "B1g", "kinetic_energy_and_motion": "In 100%"}, {"frequency_cm-1": 137, "symmetry": "Eg", "kinetic_energy_and_motion": "In 100%"}, {"frequency_cm-1": 178, "symmetry": "A1g", "kinetic_energy_and_motion": "In 100%"}], "optical_modes_by_where_symmetry_allows_them": {"Raman": "A1g + B1g + 2Eg", "infrared": "2A2u + 2Eu"}}, "structure": {"cell": {"a": 4.905, "c": 12.128}, "sites": [["Sr", "2a", 0, 0, 0], ["In", "4d", 0, 0.5, 0.25], ["In", "4e", 0, 0, 0.3856]], "relaxed_in": "r²SCAN", "starting_structure": "a calculated one from the Materials Project"}, "ground_state": {"method": "r²SCAN", "program": "dft", "energy_above_hull_meV_per_atom": 0, "magnetic_order": "none"}, "notes_on_the_results": {"notes": ["In r²SCAN the crystal has no gap, so any laser would be in resonance.", "An imaginary frequency means that in r²SCAN the crystal would distort along that vibration. Moving the atoms along the vibration at 26i cm⁻¹ would lower the space group to C2/m, or further, depending on how its components are combined.", "Its harmonic spectrum, by frozen waves, has a mode of 21i cm⁻¹ at Γ, so the crystal may distort at 0 K, and all of this is for the undistorted structure."]}, "run_times": {"this_property": ["r²SCAN DFPT Γ-point phonons with their ground state (5 atoms, 576 k-points): 88 s on 16 vCPUs (AMD EPYC)."]}}